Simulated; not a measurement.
{"formula": "BaAg2GeS4", "space_group": "I-42m", "property": "pair of antisites", "of": {"defect": "two of Ag, Ba and Ge on each other's sites", "charge": 0}, "method": {"name": "r²SCAN supercell, relaxed in a fixed cell", "program": "dft", "known_error": "It wasn't checked against measurement; in our tests larger cells changed it by up to 0.52 eV, and may change it by more where the two atoms aren't neighbours or leave their sites."}, "notes": ["Only the neutral defect was calculated, though in a crystal with a gap a charged one may cost less.", "The remaining notes are on the crystal's structure and ground state.", "r²SCAN puts Cu's and Ag's filled d levels too high, so such a compound's gap is typically 0.6 to 1.1 eV too narrow, and can close."], "structure": {"cell": {"a": 6.827, "c": 8.137}, "sites": [["Ag", "4d", 0, 0.5, 0.25], ["Ba", "2a", 0, 0, 0], ["Ge", "2b", 0, 0, 0.5], ["S", "8i", 0.189, 0.189, 0.3447]], "relaxed_in": "r²SCAN", "starting_structure": "a measured one from the Crystallography Open Database"}, "values": {"energy_to_exchange_two_nearby_atoms_eV": null}, "ground_state": {"method": "r²SCAN", "program": "dft", "energy_above_hull_meV_per_atom": 0, "magnetic_order": "none"}, "notes_on_the_results": {"notes": ["Its energy isn't settled. Of the 26 atoms over 5.3 Å away, it moves 1 by more than the 0.5 Å that is allowed. The largest such move is Ag's 0.51 Å, so the supercell may be too small for it, or the crystal unstable. In a supercell of 64 atoms that repeats every 12.6 Å, the calculation gave 1.36 eV for the exchange of Ag–Ba (3.97 Å). The swap is set against the supercell relaxed without it, which lies 0.05 eV under the undistorted crystal. A lone swap's energy in this crystal may be very different, so nothing here counts as a value. A learned potential (PET-OMat) gave DFT its first guess."]}, "run_times": {"this_property": ["The learned potential PET-OMat, relaxations of a supercell with an antisite pair (64 atoms, 3 defect positions): 73 s on 16 vCPUs (AMD EPYC).", "r²SCAN relaxation in a fixed cell, 2 runs (64 atoms, 4 k-points, 6 steps): 30 to 34 s each on 16 vCPUs (AMD EPYC).", "r²SCAN single point, 4 runs (64 atoms): from 28 s (4 k-points, spin-polarised) to 49 s (16 k-points) on 16 vCPUs (AMD EPYC), summing to 2.6 min.", "r²SCAN single point (8 atoms, 128 k-points): 9 s on 4 vCPUs (AMD EPYC).", "r²SCAN single point (8 atoms, 32 k-points): 7 s on 4 vCPUs (Intel Xeon 6975P-C).", "Together these used 79 vCPU-minutes.", "Its runs, timed or not, include those on the perfect crystal."]}}